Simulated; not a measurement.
{"formula": "C2H8CaN8O6", "space_group": "C2/c", "property": "refractive index and optical absorption", "method": {"name": "r²SCAN+rVV10 by independent particles, moved to HSE06's gap, without excitons, local fields, phonons or spin–orbit coupling", "program": "dft", "known_error": "In our tests on 54 crystals with direct gaps over 1.2 eV, it missed the refractive index measured below the gap by 3% on average, while Abbe numbers were about a quarter too high, and absorption near the edge was often only half the measured."}, "notes": ["Local fields would lower the index and the absorption most for light polarised perpendicular to its chains.", "The remaining notes are on the crystal's structure and ground state.", "The gap in r²SCAN+rVV10 is typically 20 to 30% too narrow, by our tests."], "structure": {"cell": {"a": 11.479, "b": 5.586, "c": 15.054, "beta": 107.07}, "sites": [["Ca", "4e", 0, 0.0196, 0.25], ["C", "8f", 0.0341, 0.1049, 0.4969], ["O", "8f", 0.1031, 0.2273, 0.6576], ["O", "8f", 0.1457, 0.3192, 0.2546], ["O", "8f", 0.1635, 0.2062, 0.8481], ["N", "8f", 0.0515, 0.1987, 0.4202], ["N", "8f", 0.0921, 0.2461, 0.5697], ["N", "8f", 0.1186, 0.3937, 0.4471], ["N", "8f", 0.1437, 0.4264, 0.5366], ["H", "8f", 0.1294, 0.4671, 0.2189], ["H", "8f", 0.152, 0.3588, 0.8766], ["H", "8f", 0.2339, 0.1279, 0.8905], ["H", "8f", 0.2344, 0.3097, 0.2793]], "relaxed_in": "r²SCAN+rVV10", "starting_structure": "a calculated one from the Materials Cloud three-dimensional crystals database, as copied in the data set Massive Atomic Diversity"}, "values": {"refractive_index_at_long_wavelengths": 1.73, "electronic_permittivity": 2.99, "refractive_index_at_589_nm": 1.77, "refractive_index_at_589_nm_by_polarisation": {"at 5° from a": 1.62, "along b": 1.78, "nearly perpendicular to the ab plane": 1.89}, "birefringence_at_long_wavelengths": 0.244, "birefringence_at_589_nm": 0.271, "abbe_number": 24, "onset_of_direct_absorption_at_1_per_μm_eV": 4.67, "onset_above_band_gap_eV": 0.09, "onset_of_direct_absorption_at_10_per_μm_eV": 4.67, "direct_absorption_at_589_nm_per_μm": 0, "efficiency_of_an_ideal_solar_cell_0.5_μm_thick_by_direct_absorption_percent": 0.0}, "ground_state": {"method": "r²SCAN+rVV10", "program": "dft", "energy_above_hull_meV_per_atom": 331, "magnetic_order": "none"}, "notes_on_the_results": {"notes": ["Every transition is moved up by 0.93 eV, which makes the least direct gap 4.67 eV, as in HSE06. The band gap in HSE06 is 4.57 eV, and without phonons nothing is absorbed between the two.", "The transition across r²SCAN+rVV10's least direct gap, at Γ, is allowed: its Kane energy 2|p|²/m is 1.51 eV, as a mean over polarisations. That is summed over the 2 transitions within about 0.03 eV of the lowest. Another strong transition lies only 0.07 eV higher, and isn't counted.", "Some polarisation reaches 1 per μm at 4.67 eV, and at 5.14 eV all of them do, a spread of 0.48 eV. The first polarisation lies at 35° from c and the last at 32° from a, 76° apart. In between, the strongest absorption falls back to 0.14 per μm, at 5.05 eV.", "Up to 12 eV, the mean ε₂, smoothed by 0.1 eV, has 5 peaks, of which the lowest in energy and the most prominent are 5.5 at 4.8 eV, 2.8 at 5.6 eV, 2.5 at 6.1 eV and 2.1 at 8.5 eV.", "The onsets share the error of HSE06's gap. In our tests on crystals other than halides to which it gave 4 to 6 eV, HSE06 missed 14 measured band gaps by 0.4 eV on average, nearly always too narrow, and 28 edges of absorption by as much, either way."]}, "run_times": {"this_property": ["HSE06 single point with band energies (50 atoms, 15 k-points, bands at 5 k-points): 20 s on 16 vCPUs (AMD EPYC).", "r²SCAN+rVV10 single point with independent-particle optics (50 atoms, 36 k-points, 18-point k-mesh for the optics, 228 bands, k·p interpolation between the k-points): 29 s on 16 vCPUs (AMD EPYC).", "r²SCAN+rVV10 single point with independent-particle optics (50 atoms, 36 k-points, 1 k-point for the optics, 84 empty bands): 32 s on 16 vCPUs (Intel Xeon).", "Together these used 22 vCPU-minutes."]}}